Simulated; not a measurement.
{"fragment": "AlH(CH3)2F", "formula": "AlC2H7F", "face": "γ-TiAl(110)", "about": "Part of a network of reactions for the thermal atomic layer deposition of TiAl on itself. The slab was cut from the crystal at rev-vdW-DF2's lattice (a = 2.808, c = 4.064 Å), and is 8.4 Å thick, with its lowest 57% of atoms held and Al outermost. Its indices are those of the usual four-atom cell, whose a is √2 times that one. In rev-vdW-DF2 it had the lowest surface energy, by only 1 to 3%, of 8 endings of 5 low-index faces that aren't polar, each in its smallest cell, at chemical potentials midway between those of the film's equilibria with its two neighbouring solids. In rev-vdW-DF2's tests of this slab with Cl, CO and an adatom, a finer k-mesh than the energies' moved an energy of adsorption by up to 0.02 eV (1.3%), a wider cell (where the site was the same) by 0.02 eV (1.4%), and more held layers by 0.09 eV (6.0%), where the percentages are of those energies' mean size. The film is taken to be this form of the crystal, though it may grow in another, or be amorphous. The clean slab has no moment in rev-vdW-DF2, but r²SCAN+rVV10 has a magnetic state that is 5 meV an atom lower, which isn't used.", "method": "Plane-wave PAW DFT. rev-vdW-DF2 made the structures and vibrations, from starts that learned potentials proposed, and r²SCAN+rVV10, optB88-vdW and RPBE are single points on those structures. optB88-vdW is close kin to rev-vdW-DF2, so their agreement shows little, and RPBE has no dispersion, so it binds large fragments too weakly. A star marks what is adsorbed. Each fragment is alone in its cell on a clean face, where a film that grows is crowded and rough. Energies are electronic, with no zero-point energy unless they say so. The slab is Al48Ti36, with its lowest 48 atoms held, in a cell of 1.37 nm² by 27.5 Å, with a dipole correction. Its k-mesh is 2×2 shifted for structures and 3×3 for energies, which are extrapolated from a Gaussian smearing of 0.2 eV. Each energy had a search for lower electronic states. rev-vdW-DF2's also tested for a magnet, and the other methods have spin only where it found one. Free molecules and solids were relaxed in rev-vdW-DF2 too, in cells and meshes of their own, and each method has one cutoff for them and the slab. Atoms count as bonded within 1.22 times the sum of their covalent radii plus 0.1 Å, and hollows of different stacking aren't told apart. Wavenumbers are with the slab held still, so by the reduced mass the stretch of a bond to one of its atoms is too low, by up to about half where that atom is much the lighter.", "search": "The learned potential PET-MAD relaxed 112 starts, which were made by docking it at random sites. It then tried 64 changes to the lowest. Another learned potential relaxed 144 more starts. DFT relaxed 9 of the proposed structures.", "known_errors": ["Against 9 binding energies of H, O and small molecules on Ru, Rh and Ir, derived from measurements, the mean absolute error was 0.33 eV (29% of the mean size) in rev-vdW-DF2, 0.49 (43%) in r²SCAN+rVV10, 0.33 (29%) in optB88-vdW and 0.29 (25%) in RPBE. In rev-vdW-DF2, all of them were too strong. RPBE's error is mostly that of NH₃ and two alkanes, which it binds too weakly or not at all. In rev-vdW-DF2, 7 differences between them of over 0.2 eV (0.61 on average) were 25% off, and 100% had the right sign. So rev-vdW-DF2 missed our pass mark (0.2 eV and 25%, with differences under 50% off and 85% right in sign). Trends between faces are barely tested. No measured case had a halogen, a precursor or a large ligand, or was on Mo or a compound.", "In all 26 whole reactions that were checked against tabulated enthalpies (of metal halides, carbonyls and RuO₄), all four methods put the way from the gaseous precursor to the film too far uphill, by a mean 1.6 to 1.9 eV a molecule (47% to 57% of the mean size). Their spread doesn't show this error, and how it's shared among the steps is unknown.", "A random 75 early fragments were searched again, about three times as hard and from another seed. In rev-vdW-DF2 that found a state over 0.1 eV lower (3% of a mean formation energy) in 6 of them, by at most 0.8 eV. The larger ones among them had had about 50 to 65 starts on PET-MAD, where later ones have 112."], "first_starts_that_became_something_else_on_PET-MAD": {"Al(CH3)2F* + H*": 40, "AlH(CH3)F* + CH3*": 3, "AlH(CH3)2* + F*": 1}, "formation_energy_eV": {"reaction": "Al(solid) + 2 CH4(g) + HF(g) → AlH(CH3)2F* + H2(g)", "rev-vdW-DF2": -1.53, "r²SCAN+rVV10": -1.59, "optB88-vdW": -1.91, "RPBE": -0.82, "range": "1.09 eV, 75% of their mean size (0.38 eV without RPBE)", "signs": "agree"}, "in_rev-vdW-DF2": {"bonded": "F to 1 Al; H to 1 Al", "bonds_to_the_slab_Å": {"F10–Al(s)": [1.85], "H11–Al(s)": [1.74]}, "own_bonds_Å": {"Al1–C2": 1.96, "Al1–C6": 1.96, "Al1–F10": 1.83, "Al1–H11": 1.72}, "bader_charge_e": -0.95, "bader_charges_e": {"Al1": 2.33, "C2": -0.71, "C6": -0.71, "F10": -0.96}, "work_function_eV": {"clean": 4.29, "with_it": 4.49}, "largest_move_of_a_slab_atom_Å": 0.16, "poses_and_their_eV_above_it_on_the_structures_mesh": [["F to 1 Al; H to 1 Al", 0.0], ["Al to 3 Al and 1 Ti; C to 1 Al; F to 1 Al; H to 2 Al and 1 Ti", 0.19]], "structure_Å": "Al1 0.00 0.00 3.10; C2 -1.79 0.07 3.89; H3 -1.97 -0.77 4.58; H4 -1.96 1.00 4.45; H5 -2.57 0.01 3.10; C6 1.73 0.06 4.01; H7 2.56 0.01 3.29; H8 1.86 0.99 4.59; H9 1.86 -0.77 4.72; F10 0.04 -1.46 2.00; H11 0.05 1.22 1.89; Al(s) 0.04 -1.61 0.15; Al(s) 0.05 1.27 0.15"}, "doubts": ["Some of these results are doubtful; see the notes after them."], "notes_on_the_results": {"doubts": ["In DFT 5 of its 9 starts didn't stay whole, and the lowest of those became Al(CH3)F* + CH3* + H*, so this minimum may be a high and short-lived one, whose energy is no guide to how strongly the face binds it."]}, "run_times": ["a search for a fragment's poses with the learned potential PET-MAD (95 atoms): 749 s on 16 vCPUs (AMD EPYC).", "relaxations with a learned potential, and not DFT (95 atoms): 26 s on one shared H100.", "rev-vdW-DF2 relaxation of a slab, 10 runs (84 to 95 atoms): 24 to 775 s each on 16 vCPUs (AMD EPYC, Intel Xeon).", "rev-vdW-DF2 single point on a slab, with a search for lower electronic states, 3 runs (84 to 95 atoms): 22 to 315 s each on 16 vCPUs (AMD EPYC).", "r²SCAN+rVV10 single point on a slab, with a search for lower electronic states, 2 runs (84 to 95 atoms): 122 to 158 s each on 16 vCPUs (AMD EPYC).", "optB88-vdW single point on a slab, with a search for lower electronic states, 2 runs (84 to 95 atoms): 37 to 58 s each on 16 vCPUs (AMD EPYC).", "RPBE single point on a slab, with a search for lower electronic states, 2 runs (84 to 95 atoms): 27 to 37 s each on 16 vCPUs (AMD EPYC).", "rev-vdW-DF2 force constants of an adsorbate by finite differences in the DFT code, 2 runs (95 atoms): 1,137 to 3,430 s each on 16 vCPUs (Intel Xeon)."]}